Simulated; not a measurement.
{"formula": "VCoRhCu", "space_group": "F-43m", "property": "relaxed structure and formation energy", "method": {"name": "r²SCAN", "program": "dft", "known_error": "On magnetic metals in our tests, it missed measured formation enthalpies by 0.08 eV per atom and volumes by 2% on average. Its competing phases and elements may have used any of our builds. Put on one zero, their energies agreed within 0.13 meV per atom in nine of ten, but about one magnetic run in fifty ended in another state."}, "notes": ["A learned potential took the relaxation's first steps, and DFT finished it. No distortion of lower symmetry was looked for, except any that an order of spins or orbitals brings, so the crystal may be unstable against one.", "The hull is built from a list of measured and predicted phases of these elements, in the same method. Most of those were relaxed by a learned potential and then loosely by DFT, which in a few left the potential's cell as it was.", "In our tests the cohesive energies of 22 transition metals missed by 0.4 eV per atom on average, and a compound carries its elements' errors in proportion.", "The states at the Fermi level are averaged over about 0.1 eV.", "Our list of phases has no other structure of this formula, so none was compared.", "r²SCAN puts the magnetic metals Cr, Fe and Co too low in energy beside many of their compounds, so one that has been made can seem unstable, most of all where that element is among its competing phases. In our tests, the formation energies of CoSb, Co₂P, Zr₂Co, HfCo₂, FeGe, FeSi and Cr₃Si lay about 0.1 to 0.2 eV per atom above measured ones, but those of Pt's alloys with Cr or Fe (CrPt₃, FePt, FePt₃ and Fe₃Pt) lay about as far below.", "r²SCAN can give a metal moments that are too large, or that the real one lacks, and can choose the wrong order."], "caution": "Some of these results are doubtful; see the notes after them.", "values": {"formation_energy_eV_per_atom": -0.129, "energy_above_hull_meV_per_atom": 92, "cohesive_energy_eV_per_atom": 4.81, "band_gap_eV": 0.0, "states_at_fermi_level_per_eV_per_atom": 0.45, "unenhanced_sommerfeld_coefficient_mJ_per_K2_per_mol_of_atoms": 1.05, "density_g_per_cm3": 9.37, "volume_Å3_per_atom": 12.24, "magnetic_order": "antiferromagnetic", "kind_of_order_is_decided_in_this_method": true, "net_moment_μB_per_formula_unit": 0.0, "dimensions_of_bonding": 3, "is_polar": false, "nearest_neighbours_Å": {"Co–Cu": 2.51, "V–Co": 2.51, "V–Rh": 2.51}, "neighbours": {"V": "4 Co at 2.51 Å, 4 Rh at 2.51 Å and 6 Cu at 2.90 Å", "Co": "4 V at 2.51 Å, 4 Cu at 2.51 Å and 6 Rh at 2.90 Å", "Rh": "4 V at 2.51 Å, 4 Cu at 2.51 Å and 6 Co at 2.90 Å", "Cu": "4 Co at 2.51 Å, 4 Rh at 2.51 Å and 6 V at 2.90 Å"}, "lowest_mixture_of_other_formulas": [{"formula": "VRh", "space_group": "Cmmm", "share_of_atoms": 0.5, "formation_energy_eV_per_atom": -0.442, "structure_is_from": "the Materials Project"}, {"formula": "Co", "share_of_atoms": 0.25}, {"formula": "Cu", "share_of_atoms": 0.25}], "energy_above_that_mixture_meV_per_atom": 92}, "structure": {"cell": {"a": 5.808}, "sites": [["V", "4a", 0, 0, 0], ["Co", "4c", 0.25, 0.25, 0.25], ["Rh", "4d", 0.75, 0.75, 0.75], ["Cu", "4b", 0.5, 0.5, 0.5]], "relaxed_in": "r²SCAN", "before_relaxation": {"source": "a calculated one from the Alexandria database", "space_group": "F-43m", "cell": {"a": 5.841}, "sites": [["V", "4a", 0, 0, 0], ["Co", "4c", 0.25, 0.25, 0.25], ["Rh", "4d", 0.75, 0.75, 0.75], ["Cu", "4b", 0.5, 0.5, 0.5]]}}, "notes_on_the_results": {"notes": ["The formation energy is relative to bcc V, ferromagnetic fcc Co (lower in r²SCAN than its usual form), fcc Rh and fcc Cu.", "In its magnetic order, a distortion strains the crystal by up to 1.5%, which is averaged out in the structure that is given."]}, "run_times": {"relaxation_and_ground_state": ["The learned potential PET-OMat, first guess at the structure, which DFT may not use (4 atoms): 7 s on 4 vCPUs (Intel Xeon).", "r²SCAN single point (4 atoms, 6×6×6 k-mesh, spin-polarised): 13 s on 4 vCPUs (Intel Xeon).", "r²SCAN relaxation (4 atoms, 9×9×9 k-mesh, spin-polarised, 5 steps): 12 s on 4 vCPUs (Intel Xeon).", "r²SCAN relaxation, 3 runs (spin-polarised): from 11 s (4 atoms, 16×16×16 k-mesh, 4 steps) to 53 s (16 atoms, 1,024 k-points, 7 steps) on 16 vCPUs (AMD EPYC), summing to 81 s.", "r²SCAN single point, 8 runs: from 6 s (4 atoms, 1,024 k-points, light settings) to 46 s (8 atoms, 512 k-points, spin-polarised, light settings) on 4 vCPUs (Intel Xeon), summing to 3.6 min.", "r²SCAN single point, 4 runs (16 atoms, spin-polarised): from 9 s (256 k-points, light settings) to 45 s (1,024 k-points) on 16 vCPUs, summing to 1.9 min.", "r²SCAN single point with band energies (8 atoms, 864 k-points, bands at 207 k-points, spin-polarised): 24 s on 16 vCPUs (AMD EPYC).", "Together these used 75 vCPU-minutes."]}}